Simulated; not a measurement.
{"material": "amorphous SiO₂/largely crystalline HfO₂ with an oxide layer of 75% Ce and 25% Eu", "family": "dipole layers between amorphous silica and largely crystalline hafnia", "design": {"dopant": "Eu", "codopant": "Ce", "share": 75}, "added_cations_1e14_per_cm2": {"Ce": 5.44, "Eu": 1.81}, "method": "Learned potentials made this structure. NEP89 quenched the two films, and PET-MAD relaxed them, and then, with every mass set to 25 u, melted the middle of the stack at 5000 K, held it at 3200 K for 4.5 ps, cooled it to 1400 K in 9 ps and then to 100 K, and relaxed it. r²SCAN in VASP at 420 eV (PAW, Γ point, dipole correction) then relaxed it for up to 12 steps, towards 0.12 eV/Å. Atoms tagged 0 stayed where the potentials put them, and those tagged 2 moved as one body. A threshold shift is the vacuum step of a blank, which is the same stack with a layer of HfO₂, less this stack's. The learned potential is poor for open 4f shells, so it melted Y in place of Eu, and only the DFT relaxation tells the two apart. There Eu is trivalent, with its 4f electrons held in the core, so their levels are left out of the gap. Our DFT code has no PAW file of Eu, Gd or Yb with 4f in the core, so VASP calculated these cells. The undoped ones are our DFT code's.", "check_against_measurements": "This method missed its check: for six elements, differences between mean shifts were 0.32 V off, where 0.25 was allowed and predicting no change gives 0.44. That supports a large change's direction, and not its size. The other quantities are unchecked. No measured shift was compared for Ce. No measured shift was compared for Eu.", "limits": "There is no silicon channel, gate metal or fixed charge, and the layer was put at the interface by hand. The potentials have no explicit long-range electrostatics. PET-MAD's energies favour large dipoles more than r²SCAN's do, so it probably exaggerates differences between layers. The slab's free faces can set its gap. The melt's height is fixed by an assumed volume for each oxide, which the added thickness mostly repeats.", "note": "This is one small glass. Its step scatters from glass to glass by 0.6 to 1.2 V, depending on the layer, so only the mean of many is a prediction. A state's shares are of its weight inside VASP's PAW spheres, and another division would give other shares.", "zero_of_the_shifts": "The blank only adds HfO₂ to HfO₂, which should shift nothing, yet its vacuum step lies 0.26 ± 0.05 V from that of the stack with no layer, for an unknown cause. So the zero of these shifts is unsure by about that much, and those from the blank were mostly more negative than the measured ones.", "threshold_shift_of_all_cells_V": {"mean": -0.483, "standard_error": 0.062, "cells": 123, "mean_from_the_stack_with_no_layer": -0.203}, "r2SCAN": {"vacuum_step_hafnia_less_silica_eV": -1.607, "slab_gap_eV": 1.555, "highest_filled_state_shares": {"O": 0.87, "Si": 0.0, "Hf": 0.01, "Ce": 0.05, "Eu": 0.07}, "lowest_empty_state_shares": {"O": 0.01, "Si": 0.0, "Hf": 0.0, "Ce": 0.99, "Eu": 0.0}, "threshold_shift_V": 0.833, "largest_force_left_eV_per_angstrom": 0.068, "dopants": {"Ce": {"effective_coordination_number": 5.11, "oxygen_bond_angstrom": 2.24, "share_of_its_oxygens_on_Si": 0.44, "share_of_its_oxygens_on_Hf": 0.48}, "Eu": {"effective_coordination_number": 5.19, "oxygen_bond_angstrom": 2.289, "share_of_its_oxygens_on_Si": 0.22, "share_of_its_oxygens_on_Hf": 0.56}}, "Si_O_Si_bridges": 42, "oxygens_on_one_Si": 12, "O_O_bonds": 0}, "structure_from_the_learned_potentials": {"cell_angstrom": [10.5, 10.5, 30.0], "elements": "O O O O O O Si O O O O Si O Si O O O O O O Si Si O O O Si O O Si Si O O Si O O O Si Si O O O Si O Si O Si O O O O O Si Si Si O O Si Si O Si O Si O Si O O O Si O O O Si O O O Hf O O O Hf Hf Hf O O O Hf Hf O O O O O O O O O O O Hf O O Hf O Hf O Hf O O Hf Hf O O Hf O O Hf Hf Hf O O O O O Hf Hf Hf O O O O O O Hf O O O Hf Hf O O Hf Hf O O Ce O Ce O O Ce Ce O Ce O O Ce O O O Eu O O O O O Eu O", "tags": "10001101011011010100010001101011110100110100101110011000110110110010001012112222121121221212222111111221211221212112211222212111121221121112221211111111111111111111111", "positions_angstrom": [[3.024, 5.219, 14.108], [0.661, 9.747, 8.425], [6.392, 0.08, 6.16], [7.056, 6.276, 8.049], [7.263, 1.295, 16.904], [6.489, 4.431, 9.908], [3.548, 4.322, 8.671], [5.502, 2.98, 15.014], [1.014, 5.761, 5.802], [1.885, 9.45, 11.256], [7.482, 0.767, 14.294], [2.032, 4.522, 6.1], [2.268, 7.521, 9.075], [7.178, 9.299, 10.084], [0.21, 8.219, 6.306], [8.825, 2.071, 9.726], [8.786, 9.761, 7.149], [3.521, 5.376, 9.867], [6.623, 9.384, 8.574], [3.448, 2.837, 9.319], [7.683, 5.137, 8.98], [5.231, 7.569, 11.776], [4.848, 4.446, 7.702], [6.923, 8.059, 6.224], [3.56, 4.6, 5.449], [0.736, 7.946, 8.949], [5.549, 5.994, 11.899], [0.083, 6.417, 8.213], [2.854, 0.148, 10.869], [8.781, 2.547, 8.174], [8.507, 8.452, 9.788], [4.472, 3.452, 11.57], [3.992, 9.666, 13.361], [4.183, 10.478, 11.894], [0.452, 0.403, 6.046], [6.708, 3.742, 12.514], [10.4, 6.648, 6.603], [6.131, 1.59, 6.727], [2.203, 6.57, 11.822], [10.216, 0.828, 14.115], [1.228, 3.154, 5.652], [1.857, 5.411, 12.982], [7.602, 1.926, 7.286], [0.953, 1.858, 6.613], [0.171, 7.634, 10.429], [5.069, 4.354, 6.095], [8.581, 5.854, 10.171], [6.466, 8.43, 11.237], [8.696, 3.002, 14.926], [2.431, 1.623, 7.222], [10.278, 2.245, 7.667], [2.96, 2.887, 12.081], [8.743, 1.095, 11.034], [3.51, 1.493, 8.414], [5.62, 2.829, 5.775], [5.017, 1.381, 7.88], [9.092, 7.281, 10.75], [5.813, 4.474, 11.409], [8.871, 6.285, 6.116], [2.933, 6.804, 10.375], [2.328, 1.63, 11.282], [7.275, 6.494, 6.458], [0.446, 5.652, 13.683], [8.835, 1.673, 13.998], [2.263, 4.556, 7.713], [8.531, 4.134, 8.042], [7.335, 0.274, 10.749], [10.399, 9.663, 6.979], [6.222, 5.468, 5.703], [3.064, 0.186, 9.224], [2.478, 9.763, 13.919], [7.186, 9.444, 7.039], [0.635, 6.755, 20.78], [4.159, 10.295, 24.539], [5.871, 6.648, 18.841], [9.418, 8.164, 20.426], [9.396, 2.648, 22.537], [7.656, 7.855, 24.493], [7.661, 10.297, 24.542], [5.907, 3.896, 24.121], [5.818, 2.709, 20.437], [7.658, 1.237, 23.016], [2.32, 4.235, 18.657], [7.719, 1.801, 20.827], [4.157, 2.602, 24.488], [0.752, 0.182, 19.1], [4.162, 6.482, 23.016], [9.408, 0.118, 22.728], [5.748, 1.354, 19.025], [4.156, 5.045, 24.547], [4.401, 9.23, 20.26], [2.402, 2.642, 22.536], [0.662, 5.042, 24.551], [9.404, 7.896, 22.536], [5.91, 0.119, 22.724], [9.371, 6.993, 18.802], [2.402, 1.474, 18.892], [9.623, 1.589, 18.854], [2.447, 2.876, 20.338], [9.335, 4.443, 19.265], [0.8, 4.015, 20.644], [5.911, 9.147, 24.114], [5.904, 2.645, 22.533], [4.068, 5.42, 18.91], [7.657, 5.046, 24.551], [9.623, 2.826, 20.433], [3.271, 1.611, 16.302], [0.652, 2.6, 24.492], [9.406, 3.896, 24.126], [5.907, 7.869, 20.449], [5.91, 5.366, 22.732], [4.092, 1.494, 20.895], [7.658, 6.485, 23.021], [4.15, 6.726, 20.887], [1.213, 3.155, 15.538], [2.412, 9.144, 24.114], [0.662, 6.479, 23.019], [7.762, 5.658, 18.767], [10.412, 8.516, 14.815], [2.418, 7.891, 22.529], [7.651, 2.603, 24.494], [4.166, 7.852, 24.487], [9.41, 5.37, 22.739], [2.452, 8.11, 20.366], [4.158, 1.233, 23.014], [0.696, 5.502, 19.03], [0.686, 9.268, 20.648], [7.687, 6.654, 20.86], [0.698, 1.48, 20.873], [0.667, 7.85, 24.486], [9.546, 9.485, 18.806], [2.41, 5.364, 22.729], [9.409, 9.148, 24.119], [3.378, 2.335, 13.557], [0.632, 10.319, 17.0], [0.66, 10.291, 24.545], [6.474, 10.266, 15.888], [4.048, 0.171, 18.866], [4.225, 4.023, 20.364], [2.406, 0.116, 22.725], [0.657, 1.232, 23.018], [2.408, 3.895, 24.122], [8.025, 5.221, 16.848], [5.911, 7.894, 22.529], [0.278, 9.056, 12.66], [5.191, 9.934, 17.397], [3.335, 3.705, 15.643], [4.619, 8.165, 13.15], [0.393, 5.946, 17.047], [7.76, 0.329, 18.795], [9.94, 8.269, 16.728], [8.568, 1.984, 12.385], [1.576, 0.876, 15.385], [1.852, 4.035, 12.074], [4.169, 7.788, 10.598], [5.753, 1.988, 13.23], [2.386, 9.432, 18.806], [7.487, 9.19, 20.303], [5.041, 10.413, 14.361], [10.114, 4.681, 15.41], [9.886, 0.014, 11.337], [7.875, 9.072, 16.586], [6.709, 3.94, 19.088], [9.081, 7.658, 12.303], [2.484, 6.735, 18.898], [6.789, 3.446, 16.663], [4.726, 4.572, 17.208]]}, "structure_after_r2SCAN": {"cell_angstrom": [10.5, 10.5, 30.0], "elements": "O O O O O O Si O O O O Si O Si O O O O O O Si Si O O O Si O O Si Si O O Si O O O Si Si O O O Si O Si O Si O O O O O Si Si Si O O Si Si O Si O Si O Si O O O Si O O O Si O O O Hf O O O Hf Hf Hf O O O Hf Hf O O O O O O O O O O O Hf O O Hf O Hf O Hf O O Hf Hf O O Hf O O Hf Hf Hf O O O O O Hf Hf Hf O O O O O O Hf O O O Hf Hf O O Hf Hf O O Ce O Ce O O Ce Ce O Ce O O Ce O O O Eu O O O O O Eu O", "tags": "10001101011011010100010001101011110100110100101110011000110110110010001012112222121121221212222111111221211221212112211222212111121221121112221211111111111111111111111", "positions_angstrom": [[3.272, 5.259, 14.028], [0.661, 9.747, 8.425], [6.392, 0.08, 6.16], [7.056, 6.276, 8.049], [7.843, 1.233, 16.66], [6.52, 4.357, 9.838], [3.548, 4.322, 8.671], [5.894, 2.954, 14.875], [1.014, 5.761, 5.802], [2.073, 9.378, 11.274], [7.87, 0.696, 14.126], [2.032, 4.522, 6.1], [2.314, 7.558, 9.03], [7.27, 9.29, 10.051], [0.21, 8.219, 6.306], [8.843, 2.063, 9.704], [8.786, 9.761, 7.149], [3.575, 5.39, 9.841], [6.623, 9.384, 8.574], [3.448, 2.837, 9.319], [7.683, 5.137, 8.98], [5.37, 7.504, 11.69], [4.848, 4.446, 7.702], [6.923, 8.059, 6.224], [3.56, 4.6, 5.449], [0.76, 7.941, 8.935], [5.657, 5.927, 11.826], [0.083, 6.417, 8.213], [3.002, 0.102, 10.877], [8.781, 2.547, 8.174], [8.602, 8.451, 9.714], [4.649, 3.361, 11.52], [4.31, 9.616, 13.319], [4.396, 10.432, 11.835], [0.452, 0.403, 6.046], [6.915, 3.69, 12.399], [10.4, 6.648, 6.603], [6.131, 1.59, 6.727], [2.396, 6.622, 11.766], [10.566, 0.774, 13.989], [1.228, 3.154, 5.652], [2.111, 5.445, 12.894], [7.602, 1.926, 7.286], [0.953, 1.858, 6.613], [0.233, 7.596, 10.432], [5.069, 4.354, 6.095], [8.563, 5.866, 10.18], [6.618, 8.375, 11.205], [9.096, 2.974, 14.808], [2.431, 1.623, 7.222], [10.278, 2.245, 7.667], [3.159, 2.848, 12.087], [8.893, 1.065, 10.975], [3.51, 1.493, 8.414], [5.62, 2.829, 5.775], [5.017, 1.381, 7.88], [9.135, 7.281, 10.725], [5.937, 4.411, 11.356], [8.871, 6.285, 6.116], [3.05, 6.855, 10.294], [2.484, 1.567, 11.362], [7.275, 6.494, 6.458], [0.678, 5.729, 13.529], [9.204, 1.651, 13.874], [2.263, 4.556, 7.713], [8.531, 4.134, 8.042], [7.459, 0.244, 10.78], [10.399, 9.663, 6.979], [6.222, 5.468, 5.703], [3.064, 0.186, 9.224], [2.831, 9.758, 13.93], [7.186, 9.444, 7.039], [1.408, 6.81, 20.571], [4.953, 10.37, 24.308], [6.639, 6.704, 18.648], [10.178, 8.223, 20.232], [10.189, 2.723, 22.306], [8.449, 7.93, 24.262], [8.455, 10.372, 24.311], [6.7, 3.971, 23.89], [6.594, 2.752, 20.219], [8.452, 1.312, 22.785], [3.087, 4.302, 18.439], [8.496, 1.863, 20.589], [4.951, 2.677, 24.258], [1.517, 0.232, 18.922], [4.955, 6.557, 22.784], [10.202, 0.193, 22.497], [6.491, 1.438, 18.777], [4.95, 5.12, 24.316], [5.164, 9.275, 20.08], [3.195, 2.717, 22.305], [1.456, 5.117, 24.32], [10.197, 7.971, 22.305], [6.704, 0.194, 22.493], [10.114, 7.044, 18.62], [3.158, 1.532, 18.73], [10.395, 1.647, 18.619], [3.222, 2.949, 20.131], [10.087, 4.498, 19.066], [1.566, 4.057, 20.405], [6.705, 9.222, 23.883], [6.698, 2.72, 22.302], [4.832, 5.509, 18.746], [8.45, 5.122, 24.32], [10.388, 2.866, 20.203], [3.742, 1.765, 16.176], [1.446, 2.675, 24.261], [10.199, 3.972, 23.895], [6.68, 7.939, 20.24], [6.704, 5.441, 22.5], [4.878, 1.545, 20.682], [8.452, 6.56, 22.79], [4.934, 6.777, 20.67], [1.635, 3.182, 15.482], [3.206, 9.219, 23.883], [1.456, 6.554, 22.788], [8.506, 5.705, 18.591], [10.742, 8.382, 14.688], [3.211, 7.966, 22.298], [8.445, 2.679, 24.263], [4.959, 7.928, 24.256], [10.204, 5.445, 22.508], [3.218, 8.17, 20.162], [4.952, 1.308, 22.783], [1.46, 5.547, 18.849], [1.462, 9.317, 20.46], [8.457, 6.716, 20.65], [1.454, 1.54, 20.664], [1.461, 7.925, 24.255], [10.315, 9.545, 18.667], [3.204, 5.439, 22.498], [10.203, 9.224, 23.888], [3.612, 2.315, 13.562], [1.328, 10.302, 16.84], [1.454, 10.366, 24.314], [7.054, 10.164, 15.735], [4.785, 0.246, 18.741], [4.994, 4.06, 20.14], [3.2, 0.191, 22.494], [1.451, 1.307, 22.788], [3.202, 3.971, 23.89], [8.653, 5.281, 16.676], [6.705, 7.97, 22.298], [0.394, 9.016, 12.586], [5.798, 9.953, 17.233], [3.77, 3.827, 15.634], [4.794, 8.078, 13.087], [1.126, 6.002, 16.885], [8.523, 0.366, 18.513], [10.673, 8.321, 16.653], [8.872, 2.012, 12.296], [2.058, 1.009, 15.165], [2.09, 4.032, 12.044], [4.345, 7.774, 10.48], [6.044, 1.899, 13.132], [3.145, 9.503, 18.635], [8.24, 9.241, 20.064], [5.47, 10.309, 14.246], [10.545, 4.733, 15.335], [10.031, -0.028, 11.215], [8.51, 9.144, 16.599], [7.443, 4.015, 18.91], [9.123, 7.695, 12.273], [3.242, 6.797, 18.7], [7.325, 3.458, 16.472], [5.386, 4.689, 17.015]]}, "run_times": ["melt and quench of 2 cells with the learned potential PET-MAD, 64 runs (167 atoms): 2,068 to 5,262 s each on 4 vCPUs (AMD EPYC, Intel Xeon).", "r²SCAN relaxation in VASP, 128 runs (167 atoms): 1,281 to 13,931 s each on 16 vCPUs (AMD EPYC, Intel Xeon).", "HSE06 single point in VASP, 4 runs (167 atoms): 1,666 to 3,541 s each on 16 vCPUs (AMD EPYC, Intel Xeon)."]}